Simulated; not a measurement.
{"formula": "In0.75Ga0.25Se", "space_group": "P-6m2", "property": "random alloy", "of": {"alloy": "In1-xGaxSe", "x": 0.25}, "method": {"name": "r²SCAN+rVV10 on a special quasirandom cell of 96 atoms, at 0 K and without the entropy of mixing; the gap is HSE06's without spin–orbit coupling, self-consistent on one k-point, plus what a dense mesh adds in the end members, and with degenerate band edges averaged", "program": "The DFT code, and icet 4.0 for the arrangement", "known_error": "In our tests on 150 semiconductors to which it gave 1 to 4 eV, HSE06 missed the measured gap by 0.3 eV on average, and was up to about 1 eV too narrow in ionic ones; in 15 alloys, mostly of tetrahedral semiconductors, its bowing was 0.2 eV off on average."}, "notes": ["The gap with spin–orbit coupling is HSE06's, less the 0.02 eV that the coupling takes from the end members' gaps in r²SCAN+rVV10, in proportion.", "The distances are means over each shared site's 4 nearest atoms.", "Ga is spread evenly over 2 kinds of site, though real atoms may prefer one.", "The formation energy is relative to fcc In, α-Ga and trigonal Se.", "Our list of phases has no other structure of this formula, so none was compared."], "values": {"band_gap_eV": 1.29, "band_gap_with_spin_orbit_eV": 1.27, "gap_type": "direct", "valence_top_at": "Γ", "conduction_bottom_at": "Γ", "bowing_at_this_x_eV": 0.2, "end_members_gaps_in_this_structure_eV": {"InSe": 1.15, "GaSe": 1.84}, "mixing_energy_meV_per_atom": 9.2, "interaction_parameter_eV_per_shared_site": 0.098, "formation_energy_eV_per_atom": -0.651, "density_g_per_cm3": 5.36, "volume_Å3_per_atom": 28.25, "volume_above_vegards_law_percent": 0.3, "mean_nearest_neighbour_distances_Å": {"In–In": 2.77, "In–Ga": 2.63, "In–Se": 2.64, "Ga–Ga": 2.48, "Ga–Se": 2.47}}, "structure": {"cell": {"a": 3.952, "c": 16.712}, "sites": [[{"In": 0.75, "Ga": 0.25}, "2g", 0, 0, 0.0807], [{"In": 0.75, "Ga": 0.25}, "2h", "1/3", "2/3", 0.4193], ["Se", "2g", 0, 0, 0.3452], ["Se", "2i", "2/3", "1/3", 0.1548]], "relaxed_in": "r²SCAN+rVV10", "starting_structure": "one between the relaxed InSe and GaSe, both begun in the structure of InSe, which is a calculated one from the Materials Project"}, "ground_state": {"method": "r²SCAN+rVV10", "program": "dft", "energy_above_hull_meV_per_atom": 9}, "notes_on_the_results": {"notes": ["The structure is the supercell's average, in InSe's symmetry, and the atoms lie up to 0.22 Å from its sites. A learned potential took the relaxation's first steps, and DFT finished it."]}, "run_times": {"this_property": ["r²SCAN+rVV10 single point, 6 runs (8 atoms): from 9 s (72 k-points, spin-polarised) to 19 s (96 k-points) on 4 vCPUs (AMD EPYC), summing to 84 s.", "r²SCAN+rVV10 relaxation, 7 runs (8 atoms): from 7 s (72 k-points, 2 steps) to 17 s (72 k-points, 7 steps) on 4 vCPUs (AMD EPYC), summing to 88 s.", "r²SCAN+rVV10 relaxation, 3 runs: from 6 s (8 atoms, 300 k-points, 5 steps) to 3.9 min (96 atoms, 2×2×2 k-mesh, 6 steps) on 16 vCPUs (AMD EPYC), summing to 4.1 min.", "r²SCAN+rVV10 single point with band energies, 2 runs: 8 s (8 atoms, 128 k-points, bands at 78 k-points) and 37 s (96 atoms, 1 k-point, bands at 1 k-point) on 16 vCPUs (AMD EPYC).", "r²SCAN+rVV10 single point with band energies, 5 runs (8 atoms): from 7 s (128 k-points, bands at 3 k-points) to 15 s (72 k-points, bands at 56 k-points) on 4 vCPUs (AMD EPYC), summing to 53 s.", "The learned potential PET-MAD, first guess at the structure, which DFT may not use (8 atoms): 18 s on 4 vCPUs (AMD EPYC).", "The learned potential PET-MAD, relaxations of the shaken end members, with the choice of their supercell (96 atoms): 35 s on 4 vCPUs (AMD EPYC).", "HSE06 single point with band energies, 4 runs (8 atoms, bands at 3 k-points): from 22 s (12 k-points) to 40 s (98 k-points) on 16 vCPUs (AMD EPYC), summing to 1.9 min.", "icet and the learned potential PET-MAD, search for a special quasirandom structure, and its relaxation to start DFT from (96 atoms): 37 s on 4 vCPUs (AMD EPYC).", "r²SCAN+rVV10+SOC single point with band energies, 2 runs (8 atoms, 12 k-points, bands at 3 k-points): 22 to 29 s each on 4 vCPUs (AMD EPYC).", "HSE06 single point with unfolded bands (96 atoms, 1 k-point, bands at 1 k-point): 70 min on 32 vCPUs (Intel Xeon).", "Together these used 40 vCPU-hours.", "Its runs, timed or not, include those on its pure end members."]}}